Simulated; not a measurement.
{"formula": "K2EuSiSe5", "space_group": "P2_1/c", "property": "magnetic ordering temperature, exchange couplings and magnons", "method": {"name": "r²SCAN+U (U = 5.4 eV on Eu) linear response, with a classical Monte Carlo", "program": "The DFT code and UppASD 6.0.2", "known_error": "It gave 0.5 to 2.9 times the measured one, and came within a quarter for none."}, "notes": ["These values belong to the calculated collinear order, which may well not be the real one, and another order would have others.", "The spins are turned slightly, with all the electrons free to relax, and the energy is mapped on E = −Σ J e·e over pairs of unit vectors, so a positive J favours parallel spins.", "The model leaves out anisotropy, which can hold a collinear order against a small gain.", "The Curie–Weiss temperature is much rougher than an ordering temperature, and can have the wrong sign where couplings compete.", "A coupling's neighbours are the number of such pairs that an atom of its first site has, on average.", "With the same couplings, quantum spins S would have mean-field and Curie–Weiss temperatures (S + 1)/S times as large as these classical ones.", "The model leaves out the spins' dipolar energy, which matters where they order at a few kelvin.", "With a U the couplings and magnons may still be too strong. Classical spins order too low, which can hide that in the temperature.", "The remaining notes are on the crystal's structure and ground state.", "r²SCAN can make the volume of a compound of divalent Eu 5% too small.", "r²SCAN puts europium's filled 4f states too high, so the real gap may be much wider than r²SCAN's.", "r²SCAN+rVV10 can choose the wrong magnetic order, or give one to a crystal that really has none."], "caution": "Some of these results are doubtful; see the notes after them.", "structure": {"cell": {"a": 11.621, "b": 9.776, "c": 8.822, "beta": 91.28}, "sites": [["K", "4e", 0.0535, 0.1985, 0.0364], ["K", "4e", 0.196, 0.5555, 0.8681], ["Eu", "4e", 0.4855, 0.2308, 0.1004], ["Si", "4e", 0.2525, 0.02, 0.792], ["Se", "4e", 0.0739, 0.5141, 0.1941], ["Se", "4e", 0.2466, 0.6293, 0.496], ["Se", "4e", 0.2868, 0.2406, 0.8531], ["Se", "4e", 0.3997, 0.5393, 0.1376], ["Se", "4e", 0.4151, 0.5629, 0.6652]], "relaxed_in": "r²SCAN+rVV10", "starting_structure": "a measured one from the Crystallography Open Database"}, "values": {"curie_temperature_K": null, "mean_field_temperature_K": null, "curie_weiss_temperature_K": -0.31, "model_keeps_the_order": false, "magnon_bandwidth_meV": null, "mean_spins_with_what_they_induce_μB": {"Eu": 7.0}, "chief_couplings": [{"pair": "Eu–Eu", "distance_Å": 4.43, "neighbours": 2, "J_meV": 0.08}, {"pair": "Eu–Eu", "distance_Å": 4.86, "neighbours": 1, "J_meV": 0.08}, {"pair": "Eu–Eu", "distance_Å": 5.56, "neighbours": 2, "J_meV": -0.21}, {"pair": "Eu–Eu", "distance_Å": 5.56, "neighbours": 1, "J_meV": 0.15}, {"pair": "Eu–Eu", "distance_Å": 9.78, "neighbours": 2, "J_meV": -0.03}]}, "ground_state": {"method": "r²SCAN+rVV10", "program": "dft", "energy_above_hull_meV_per_atom": 21, "magnetic_order": "ferromagnetic", "kind_of_order_is_decided_in_this_method": false}, "notes_on_the_results": {"notes": ["Europium's couplings are weak, so they can be sensitive to the PAW data, to the U, and to the orbitals on which that acts, which here are orthogonalised pseudo-atomic ones.", "In this calculation it is an insulator.", "All of one atom's couplings add up to: Eu −0.08 meV. The model fades them out between 7 and 14 Å, and each sum is of the faded ones, though the chief couplings are given whole.", "Cooled in UppASD, the model ends in a spiral or canted state, 0.27 meV per spin below this order. In that state the Eu–Eu pairs at 4.43 Å that are parallel in this order have a mean cosine of −1.00, and the Eu–Eu pairs at 5.56 Å that are parallel in this order have a mean cosine of −0.33.", "In a classical Monte Carlo (UppASD) the cooled state orders at 0.30 K, against 1.8 K in mean field. Since that state isn't the collinear order that was calculated, neither of its temperatures is given as a value. Couplings from small turns may not hold so far from the calculated order, so they suggest only that turning some spins would lower it. In two directions or three the order has next to no stiffness against a slow twist, since its couplings are weak there, or cancel. The Monte Carlo's figure then rests on what little holds the order together, and on the shape of the sample that was simulated, so it isn't given as a value. Whether and where the real crystal orders would also depend on quantum fluctuations and on the anisotropy, which is left out.", "The response is on a k-mesh of 24 points, with a smearing of 0.05 eV.", "The remaining notes are on the crystal's structure and ground state.", "The magnetic order is undecided, since the lowest states are too close to rank with confidence."]}, "run_times": {"this_property": ["r²SCAN+U single point (36 atoms, 3×3×3 k-mesh, spin-polarised, light settings): 22 s on 16 vCPUs (AMD EPYC).", "r²SCAN+U single point with exchange couplings (36 atoms, 24 k-points, spin-polarised): 5.0 min on 60 vCPUs (Intel Xeon).", "UppASD, classical Heisenberg Monte Carlo temperature scan with the model's ground state (4 spins and 88 couplings per cell, supercells of some thousands of spins): 2.5 min on 2 vCPUs (AMD EPYC).", "Together these used 5.2 vCPU-hours."]}}